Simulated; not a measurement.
{"material": "amorphous SiO₂/largely crystalline HfO₂ with an oxide layer of 50% Ac and 50% Sn", "family": "dipole layers between amorphous silica and largely crystalline hafnia", "design": {"dopant": "Ac", "codopant": "Sn", "share": 50}, "added_cations_1e14_per_cm2": {"Ac": 3.63, "Sn": 3.63}, "method": "Learned potentials made this structure. NEP89 quenched the two films, and PET-MAD relaxed them, and then, with every mass set to 25 u, melted the middle of the stack at 5000 K, held it at 3200 K for 4.5 ps, cooled it to 1400 K in 9 ps and then to 100 K, and relaxed it. r²SCAN at 500 eV (PAW, Γ point, dipole correction) then relaxed it for up to 12 steps, towards 0.12 eV/Å. Atoms tagged 0 stayed where the potentials put them, and those tagged 2 moved as one body. The undoped stacks' and crystalline oxides' values were calculated beforehand in the DFT code, with the same PAW files. A threshold shift is the vacuum step of a blank, which is the same stack with a layer of HfO₂, less this stack's.", "check_against_measurements": "This method missed its check: for six elements, differences between mean shifts were 0.32 V off, where 0.25 was allowed and predicting no change gives 0.44. That supports a large change's direction, and not its size. The other quantities are unchecked. No measured shift was compared for Ac. No measured shift was compared for Sn.", "limits": "There is no silicon channel, gate metal or fixed charge, and the layer was put at the interface by hand. The potentials have no explicit long-range electrostatics. PET-MAD's energies favour large dipoles more than r²SCAN's do, so it probably exaggerates differences between layers. The slab's free faces can set its gap. The melt's height is fixed by an assumed volume for each oxide, which the added thickness mostly repeats.", "note": "This is one small glass. Its step scatters from glass to glass by 0.6 to 1.2 V, depending on the layer, so only the mean of many is a prediction. A state's shares are as the DFT code divides it among the atoms, and another division would give other shares.", "zero_of_the_shifts": "The blank only adds HfO₂ to HfO₂, which should shift nothing, yet its vacuum step lies 0.26 ± 0.05 V from that of the stack with no layer, for an unknown cause. So the zero of these shifts is unsure by about that much, and those from the blank were mostly more negative than the measured ones.", "threshold_shift_of_all_cells_V": {"mean": -0.503, "standard_error": 0.077, "cells": 111, "mean_from_the_stack_with_no_layer": -0.244}, "r2SCAN": {"vacuum_step_hafnia_less_silica_eV": 0.411, "slab_gap_eV": 2.253, "highest_filled_state_shares": {"O": 0.95, "Si": 0.0, "Hf": 0.04, "Sn": 0.0, "Ac": 0.0}, "lowest_empty_state_shares": {"O": 0.57, "Si": 0.05, "Hf": 0.04, "Sn": 0.31, "Ac": 0.02}, "threshold_shift_V": -2.415, "largest_force_left_eV_per_angstrom": 0.076, "dopants": {"Ac": {"effective_coordination_number": 5.96, "oxygen_bond_angstrom": 2.539, "share_of_its_oxygens_on_Si": 0.23, "share_of_its_oxygens_on_Hf": 0.64}, "Sn": {"effective_coordination_number": 4.66, "oxygen_bond_angstrom": 2.003, "share_of_its_oxygens_on_Si": 0.53, "share_of_its_oxygens_on_Hf": 0.37}}, "Si_O_Si_bridges": 42, "oxygens_on_one_Si": 12, "O_O_bonds": 0}, "structure_from_the_learned_potentials": {"cell_angstrom": [10.5, 10.5, 30.0], "elements": "O O Si O Si Si Si O O O O Si O O O O O O O Si O Si O Si O Si Si O O Si O Si O O O O O Si O O Si O Si Si O O Si O O O O Si Si O O O Si O Si O O O O O O O O Si O Si Si O Hf O O Hf O Hf O O Hf O Hf O O O O O Hf Hf O O Hf O O O O Hf O O Hf O O O O O O O Hf Hf O O O O Hf O Hf O Hf Hf O O Hf Hf Hf O O Hf O O Hf O Hf O O O O Hf O Hf O O O O Sn O Ac O O O Sn Sn O O O O Ac Ac O O Sn O O Ac O O", "tags": "0111000110110110100101010110110110111100010001011111101100011000100111012211111112222121122112112121121111221221212222211222112122222111221121211111111111111111111111", "positions_angstrom": [[1.367, 3.552, 9.05], [0.92, 1.217, 13.944], [6.957, 4.739, 9.486], [5.194, 5.575, 13.146], [2.68, 0.043, 7.255], [1.785, 3.06, 7.553], [7.221, 2.867, 5.938], [4.82, 8.36, 13.126], [8.824, 9.014, 10.97], [1.906, 1.447, 7.487], [6.232, 9.354, 11.324], [4.214, 6.904, 13.467], [5.672, 4.278, 8.642], [0.445, 5.785, 12.966], [3.935, 6.756, 15.058], [3.459, 10.0, 8.601], [1.982, 5.303, 10.839], [0.466, 3.497, 6.628], [2.461, 7.602, 8.58], [2.521, 3.888, 15.723], [6.526, 1.433, 5.537], [1.488, 6.433, 11.904], [8.234, 2.994, 7.291], [7.527, 9.923, 10.57], [9.153, 5.465, 6.561], [6.598, 5.154, 12.335], [8.695, 10.341, 15.558], [6.089, 9.77, 6.771], [7.639, 0.976, 10.996], [4.694, 9.196, 11.742], [8.081, 5.749, 8.879], [10.461, 9.088, 10.858], [3.819, 1.766, 13.576], [5.876, 3.805, 6.151], [1.867, 3.944, 14.208], [0.667, 7.722, 11.381], [6.253, 5.424, 10.792], [1.686, 3.686, 10.67], [10.291, 7.312, 7.874], [7.688, 7.738, 7.349], [4.943, 3.433, 7.462], [9.46, 9.958, 14.098], [8.811, 6.591, 7.682], [9.366, 3.856, 6.408], [3.839, 0.305, 6.107], [3.851, 8.273, 10.716], [5.399, 0.698, 6.504], [2.847, 2.606, 11.108], [6.988, 3.445, 12.564], [5.322, 2.143, 11.263], [2.784, 6.841, 12.758], [0.512, 4.189, 13.353], [6.911, 2.398, 11.185], [5.242, 8.067, 8.561], [7.574, 3.345, 10.067], [9.733, 4.06, 14.328], [3.756, 8.474, 9.132], [8.5, 3.417, 5.019], [6.584, 8.789, 7.939], [3.848, 0.069, 11.726], [0.563, 3.452, 11.868], [1.533, 9.385, 6.958], [3.312, 3.668, 7.252], [7.314, 9.8, 8.988], [7.49, 9.302, 15.501], [0.505, 9.265, 9.351], [5.182, 1.82, 7.694], [10.195, 0.577, 13.146], [7.894, 5.858, 12.812], [3.912, 1.688, 11.948], [1.046, 8.33, 8.137], [0.301, 10.353, 11.814], [8.566, 9.72, 23.447], [5.068, 0.656, 24.974], [10.055, 1.434, 19.195], [2.189, 7.398, 16.114], [1.527, 6.842, 21.077], [5.006, 5.491, 19.538], [10.308, 4.211, 19.358], [5.136, 9.42, 21.332], [10.364, 2.757, 20.781], [10.314, 5.588, 23.165], [1.562, 4.469, 23.451], [3.316, 0.332, 23.162], [3.315, 5.58, 23.156], [5.13, 1.64, 21.11], [10.316, 0.338, 23.154], [6.83, 6.645, 19.315], [1.599, 5.41, 19.657], [6.816, 7.056, 24.547], [1.564, 0.654, 24.975], [2.309, 2.277, 16.246], [5.137, 0.137, 19.64], [1.562, 3.096, 24.925], [8.558, 1.691, 21.212], [8.467, 7.154, 17.07], [5.061, 3.098, 24.929], [8.549, 5.453, 19.638], [3.314, 3.054, 22.969], [2.741, 9.462, 15.464], [6.817, 2.835, 20.867], [8.563, 5.908, 24.981], [8.577, 9.449, 21.361], [1.575, 4.2, 21.293], [5.201, 5.676, 17.476], [1.646, 1.733, 20.716], [10.315, 8.311, 22.968], [6.815, 8.309, 22.964], [6.818, 7.998, 20.904], [10.316, 7.058, 24.553], [5.065, 5.907, 24.97], [3.588, 9.367, 19.303], [10.316, 3.062, 22.967], [8.503, 4.241, 21.261], [3.316, 7.053, 24.544], [3.315, 8.306, 22.96], [10.317, 1.804, 24.549], [6.817, 0.337, 23.157], [6.816, 1.802, 24.552], [3.391, 2.768, 20.786], [6.901, 9.347, 19.354], [8.567, 0.655, 24.975], [1.565, 9.72, 23.446], [3.316, 1.803, 24.553], [10.377, 8.068, 20.893], [3.294, 4.165, 19.318], [8.565, 8.35, 24.92], [3.283, 8.072, 20.815], [5.065, 8.348, 24.918], [8.567, 3.096, 24.922], [5.065, 4.465, 23.45], [6.816, 5.584, 23.159], [8.566, 4.472, 23.452], [1.533, 9.371, 21.207], [9.977, 9.265, 19.257], [8.624, 6.896, 21.059], [1.568, 8.348, 24.919], [5.067, 9.719, 23.446], [5.108, 4.203, 21.241], [8.544, 0.259, 19.784], [1.568, 5.907, 24.976], [3.269, 6.648, 19.271], [6.81, 3.058, 22.971], [8.147, 1.386, 15.648], [5.486, 5.268, 15.578], [3.789, 1.603, 19.014], [6.169, 8.212, 17.178], [9.078, 1.721, 12.928], [6.587, 6.796, 15.176], [4.156, 3.804, 15.588], [10.08, 8.098, 17.575], [8.196, 2.868, 14.285], [5.361, 0.071, 17.451], [0.376, 7.407, 15.564], [9.752, 9.989, 16.733], [1.588, 8.29, 17.747], [8.746, 7.284, 14.41], [1.664, 0.291, 18.723], [6.857, 3.753, 15.438], [6.903, 1.424, 19.246], [2.585, 0.811, 14.851], [6.823, 4.079, 19.208], [2.081, 5.24, 16.526], [5.693, 2.307, 17.27], [5.042, 6.926, 21.035], [10.334, 6.666, 19.131]]}, "structure_after_r2SCAN": {"cell_angstrom": [10.5, 10.5, 30.0], "elements": "O O Si O Si Si Si O O O O Si O O O O O O O Si O Si O Si O Si Si O O Si O Si O O O O O Si O O Si O Si Si O O Si O O O O Si Si O O O Si O Si O O O O O O O O Si O Si Si O Hf O O Hf O Hf O O Hf O Hf O O O O O Hf Hf O O Hf O O O O Hf O O Hf O O O O O O O Hf Hf O O O O Hf O Hf O Hf Hf O O Hf Hf Hf O O Hf O O Hf O Hf O O O O Hf O Hf O O O O Sn O Ac O O O Sn Sn O O O O Ac Ac O O Sn O O Ac O O", "tags": "0111000110110110100101010110110110111100010001011111101100011000100111012211111112222121122112112121121111221221212222211222112122222111221121211111111111111111111111", "positions_angstrom": [[1.367, 3.552, 9.05], [1.174, 1.434, 13.769], [6.971, 4.729, 9.498], [5.382, 5.65, 13.162], [2.68, 0.043, 7.255], [1.785, 3.06, 7.553], [7.221, 2.867, 5.938], [4.867, 8.434, 13.102], [8.888, 9.036, 10.965], [1.906, 1.447, 7.487], [6.276, 9.401, 11.307], [4.374, 6.939, 13.46], [5.672, 4.278, 8.642], [0.589, 5.838, 12.967], [4.157, 6.838, 15.056], [3.459, 10.0, 8.601], [2.046, 5.381, 10.772], [0.466, 3.497, 6.628], [2.461, 7.602, 8.58], [2.783, 4.069, 15.744], [6.526, 1.433, 5.537], [1.619, 6.487, 11.903], [8.234, 2.994, 7.291], [7.587, 9.945, 10.57], [9.153, 5.465, 6.561], [6.767, 5.186, 12.363], [8.989, 10.454, 15.637], [6.089, 9.77, 6.771], [7.758, 0.994, 10.981], [4.735, 9.272, 11.732], [8.081, 5.749, 8.879], [10.527, 9.131, 10.886], [3.995, 1.919, 13.51], [5.876, 3.805, 6.151], [2.15, 4.134, 14.204], [0.799, 7.803, 11.419], [6.345, 5.422, 10.821], [1.786, 3.753, 10.656], [10.291, 7.312, 7.874], [7.688, 7.738, 7.349], [4.943, 3.433, 7.462], [9.838, 10.101, 14.217], [8.811, 6.591, 7.682], [9.366, 3.856, 6.408], [3.839, 0.305, 6.107], [3.869, 8.346, 10.713], [5.399, 0.698, 6.504], [2.997, 2.705, 11.015], [7.132, 3.465, 12.555], [5.454, 2.181, 11.205], [2.952, 6.815, 12.732], [0.751, 4.257, 13.395], [7.041, 2.423, 11.195], [5.242, 8.067, 8.561], [7.648, 3.352, 10.025], [10.015, 4.052, 14.399], [3.756, 8.474, 9.132], [8.5, 3.417, 5.019], [6.584, 8.789, 7.939], [3.918, 0.16, 11.697], [0.743, 3.514, 11.905], [1.533, 9.385, 6.958], [3.312, 3.668, 7.252], [7.314, 9.8, 8.988], [7.794, 9.412, 15.484], [0.505, 9.265, 9.351], [5.182, 1.82, 7.694], [10.396, 0.697, 13.144], [8.079, 5.865, 12.831], [4.036, 1.785, 11.897], [1.046, 8.33, 8.137], [0.377, 10.421, 11.786], [9.118, 9.838, 23.593], [5.62, 0.773, 25.12], [10.578, 1.594, 19.35], [2.478, 7.606, 16.093], [2.028, 6.976, 21.193], [5.532, 5.62, 19.697], [10.842, 4.364, 19.521], [5.682, 9.545, 21.479], [10.897, 2.892, 20.936], [10.865, 5.706, 23.312], [2.113, 4.587, 23.597], [3.868, 0.45, 23.308], [3.866, 5.697, 23.302], [5.66, 1.77, 21.285], [10.868, 0.455, 23.3], [7.355, 6.782, 19.452], [2.124, 5.546, 19.795], [7.367, 7.173, 24.694], [2.115, 0.772, 25.121], [2.471, 2.474, 16.221], [5.673, 0.28, 19.789], [2.113, 3.214, 25.071], [9.092, 1.813, 21.377], [8.891, 7.297, 17.096], [5.612, 3.215, 25.075], [9.072, 5.581, 19.799], [3.865, 3.171, 23.115], [2.969, 9.699, 15.396], [7.35, 2.957, 21.024], [9.114, 6.026, 25.127], [9.134, 9.578, 21.499], [2.121, 4.336, 21.436], [5.666, 5.728, 17.602], [2.181, 1.872, 20.873], [10.866, 8.428, 23.114], [7.366, 8.427, 23.11], [7.353, 8.134, 21.049], [10.867, 7.176, 24.699], [5.616, 6.024, 25.116], [4.139, 9.484, 19.442], [10.868, 3.179, 23.113], [9.04, 4.359, 21.409], [3.867, 7.17, 24.69], [3.866, 8.423, 23.106], [10.868, 1.922, 24.695], [7.368, 0.454, 23.303], [7.367, 1.92, 24.698], [3.919, 2.905, 20.935], [7.439, 9.481, 19.507], [9.118, 0.772, 25.121], [2.116, 9.837, 23.592], [3.867, 1.92, 24.699], [10.896, 8.214, 21.031], [3.814, 4.312, 19.463], [9.116, 8.467, 25.067], [3.816, 8.202, 20.957], [5.616, 8.465, 25.064], [9.118, 3.214, 25.069], [5.616, 4.582, 23.596], [7.367, 5.702, 23.305], [9.117, 4.589, 23.599], [2.064, 9.501, 21.326], [10.49, 9.407, 19.373], [9.16, 7.019, 21.212], [2.119, 8.466, 25.065], [5.618, 9.836, 23.592], [5.645, 4.337, 21.382], [9.072, 0.41, 19.928], [2.119, 6.025, 25.122], [3.794, 6.793, 19.418], [7.362, 3.175, 23.118], [8.463, 1.512, 15.691], [5.739, 5.408, 15.678], [4.329, 1.759, 19.168], [6.625, 8.346, 17.352], [9.206, 1.77, 12.914], [6.809, 6.93, 15.236], [4.419, 3.94, 15.656], [10.47, 8.255, 17.686], [8.415, 2.952, 14.298], [5.906, 0.229, 17.64], [0.689, 7.623, 15.549], [9.964, 10.13, 16.89], [1.999, 8.438, 17.776], [9.0, 7.345, 14.497], [2.185, 0.407, 18.886], [7.122, 3.903, 15.41], [7.431, 1.569, 19.412], [2.76, 1.038, 14.828], [7.345, 4.215, 19.357], [2.363, 5.418, 16.548], [6.205, 2.503, 17.451], [5.576, 7.055, 21.178], [10.8, 6.825, 19.216]]}, "run_times": ["melt and quench of 2 cells with the learned potential PET-MAD, 64 runs (166 atoms): 2,729 to 7,114 s each on 4 vCPUs (AMD EPYC, Intel Xeon).", "r²SCAN relaxation, 127 runs (166 atoms): 375 to 3,554 s each on 16 vCPUs (AMD EPYC, Intel Xeon).", "HSE06 single point, 3 runs (166 atoms): 745 to 1,917 s each on 16 vCPUs (AMD EPYC, Intel Xeon)."]}